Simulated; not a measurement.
{"material": "amorphous As₄₆Te₅₄", "family": "infrared chalcogenide glasses", "design": {"base": "Te", "second": "As", "second_percent": 46, "third": null, "third_percent": 0, "fourth": null, "fourth_percent": 0}, "nominal_atomic_percent": {"As": 46.0, "Te": 54.0}, "method": "One cell of this glass. A learned potential (a NEP) made a melt of about 100 atoms at 1400 K. The DFT code then cooled it on r²SCAN+rVV10's own forces, from 1200 to 300 K at 14 K/ps under 0.3 GPa, at Γ, with large-core PAW datasets, a cutoff of 300 eV, a smearing of 0.15 eV, steps of 12 fs and a loose convergence of the electrons. It then relaxed the atoms and the volume at 0 K, with its usual datasets. One cell's values scatter about the glass's. The load was chosen to bring six trial glasses near their measured densities when a learned potential cooled them. So fast a quench leaves more disorder than a real glass has, and the composition may really crystallise or unmix. The DFT code calculated the cells in r²SCAN+rVV10 at Γ, without spin. A cell counts as relaxed if no force is over 0.15 eV/Å. A learned potential proposes how the ions follow a strain or a field, and directions in which it slides are pinned. That can leave one cell's modulus a fifth too high. The moduli are Voigt's averages, an upper bound. Neighbours are counted within 0.4 Å of the sum of their covalent radii but not across four-membered rings, and their means are over the atoms. The mean bond length averages each kind of bond's median. The formation energy is from the elements' crystals, in the same build and at the same cutoff but on their own k-meshes, with no correction. The electrons' responses are plain r²SCAN's. ε∞ and the Born charges are by perturbation theory, on a shifted 2×2×2 mesh. The spectrum is the DFT code's, of independent electrons on a 2×2×2 mesh, with the empty bands raised by HSE06's shift. Tauc's line is fitted where α is 100,000 to 400,000 per cm. The index is at 1550 nm, from that spectrum alone. The index leaves out the defects' absorption, below the Tauc gap or under 0.25 eV in r²SCAN. From that cut up to the foot of the range of Tauc's fit, or to 0.2 eV above the cut if that is higher, ε₂ is capped by a curve of Tauc's form, (1 − cut/E)², which is scaled to meet the spectrum there, so that ε₂ falls to zero with no step. That shape is a choice. The cut, and the share of ε₂ that the cap keeps, are the whole glass's. A nearly gapless cell's index can be a fifth from the others'.", "check_against_measurements": "None of these values has been checked against measurements.", "atoms_in_the_cell": {"As": 46, "Te": 54}, "density_g_per_cm3": 5.259, "youngs_modulus_gpa": null, "mean_coordination": 2.5, "mean_bond_length_angstrom": 2.624, "formation_energy_ev_per_atom": 0.117, "static_dielectric_constant": 21.055, "refractive_index": 4.024, "tauc_gap_ev": 0.868, "bulk_modulus_gpa": null, "shear_modulus_gpa": null, "electronic_dielectric_constant": 14.745, "hse06_gap_between_levels_at_gamma_ev": 0.85, "failures": [], "structure_relaxed_by_dft": {"cubic_cell_side_angstrom": 14.834, "positions_angstrom": {"As": [[6.574, 0.6, 1.14], [13.904, 12.372, 12.124], [12.08, 8.05, 14.518], [2.374, 12.338, 3.324], [5.839, 9.092, 4.567], [6.931, 3.546, 5.641], [0.388, 3.491, 0.036], [4.141, 5.334, 7.279], [12.49, 7.509, 9.136], [11.72, 4.411, 11.252], [5.013, 11.294, 3.799], [1.681, 5.101, 7.376], [11.8, 13.36, 12.97], [2.395, 12.622, 8.427], [2.505, 7.296, 0.188], [7.323, 8.855, 10.195], [2.06, 3.897, 10.487], [3.362, 2.822, 4.532], [13.383, 5.232, 9.573], [7.591, 1.606, 4.274], [4.491, 0.712, 2.452], [7.853, 4.356, 14.34], [13.655, 1.543, 11.585], [10.584, 11.003, 3.596], [6.08, 6.0, 4.055], [4.753, 10.604, 1.419], [2.701, 8.674, 8.983], [7.679, 10.534, 8.394], [7.575, 12.404, 14.542], [9.229, 7.039, 7.453], [5.887, 0.741, 13.598], [5.856, 7.828, 2.406], [1.541, 8.651, 3.104], [4.689, 2.989, 6.639], [0.233, 11.717, 7.93], [7.7, 14.069, 12.697], [9.662, 9.476, 7.248], [10.066, 7.392, 9.755], [14.353, 14.188, 10.471], [2.274, 10.506, 1.655], [13.474, 2.456, 3.982], [7.187, 2.806, 2.125], [5.697, 14.811, 4.523], [9.47, 5.153, 10.608], [2.799, 13.98, 1.515], [4.445, 12.737, 0.167]], "Te": [[0.552, 10.164, 5.365], [12.217, 13.999, 8.965], [4.139, 5.782, 13.581], [13.795, 9.561, 1.013], [8.502, 10.071, 13.764], [8.623, 5.527, 3.517], [2.559, 1.725, 11.855], [8.445, 7.597, 1.614], [12.136, 8.943, 3.171], [2.137, 2.066, 8.56], [6.652, 7.15, 8.351], [0.763, 5.773, 1.372], [0.79, 10.239, 10.001], [4.792, 4.112, 2.604], [0.693, 13.622, 13.822], [6.804, 2.924, 12.401], [12.997, 4.372, 7.107], [5.708, 0.525, 9.369], [9.414, 13.859, 0.93], [11.669, 12.335, 0.543], [0.494, 1.913, 2.167], [8.143, 0.393, 7.987], [7.193, 12.708, 3.951], [9.05, 12.109, 10.032], [14.806, 14.451, 5.639], [1.391, 4.499, 4.867], [5.967, 13.088, 10.911], [1.081, 8.672, 13.157], [12.962, 0.661, 13.955], [8.935, 9.29, 4.724], [11.927, 0.555, 2.991], [12.148, 7.197, 6.56], [3.529, 7.74, 4.576], [0.896, 7.685, 7.281], [5.432, 8.259, 13.505], [8.919, 6.272, 12.931], [11.743, 11.359, 9.667], [2.898, 2.724, 14.422], [14.248, 1.826, 8.099], [13.77, 6.976, 12.762], [4.407, 5.085, 9.883], [8.472, 3.077, 7.692], [11.248, 1.91, 10.575], [12.245, 4.668, 3.275], [11.052, 9.648, 12.689], [14.575, 12.391, 3.608], [10.364, 14.541, 5.113], [11.9, 4.494, 0.545], [4.944, 9.618, 11.153], [9.904, 2.706, 14.806], [3.974, 10.559, 7.706], [11.533, 12.136, 5.81], [2.833, 11.845, 13.089], [2.626, 14.237, 6.239]]}}, "notes_on_the_results": {"why_null": "Values of youngs_modulus_gpa, bulk_modulus_gpa and shear_modulus_gpa that aren't known to be sound are left out."}, "run_times": ["melt and quench on a learned NEP in LAMMPS, and an anneal on PET-MAD-S 1.6, of which only 4 hot melts are used here, 6 runs (100 atoms): 926 to 1,060 s each on 4 vCPUs (AMD EPYC).", "r²SCAN+rVV10 dynamics in the DFT code, for one of a quench's four stages, 16 runs (100 atoms): 154 to 243 s each on one H100.", "r²SCAN+rVV10 relaxation, 4 runs (100 atoms): 200 to 348 s each on 8 vCPUs (Intel Xeon).", "r²SCAN optical spectrum and HSE06 levels in the DFT code, 4 runs (100 atoms): 124 to 478 s each on 16 vCPUs (AMD EPYC, Intel Xeon).", "r²SCAN+rVV10 elastic constants in the DFT code, with the ions' moves proposed by the learned potential PET-MAD-S 1.6, 4 runs (100 atoms): 208 to 424 s each on 16 vCPUs (AMD EPYC, Intel Xeon).", "r²SCAN response to a field in the DFT code, 4 runs (100 atoms): 22 to 36 s each on one H100.", "r²SCAN+rVV10 force constants in the DFT code, along moves proposed by the learned potential PET-MAD-S 1.6, 4 runs (100 atoms): 155 to 231 s each on 16 vCPUs (AMD EPYC, Intel Xeon)."]}